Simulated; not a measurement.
{"formula": "In7GaBi2", "space_group": "C2/c", "property": "Bader charges", "method": {"name": "r²SCAN+rVV10, with Bader's analysis of the density", "program": "our DFT code", "known_error": "In our tests on over 100 crystals, our DFT code's and VASP's mean charges of an element differed by 0.01 e in the median, and by about 0.3 e at most, in perchlorates, where our DFT code's match a calculation with all the electrons."}, "notes": ["Sites are numbered by element in the order of the structure's list, and are given only where an element's atoms differ by 0.05 e or more.", "A Bader charge is not an oxidation state: in a salt it's usually smaller, and in an alloy it also counts how the atoms share the space.", "Our own script averages the atoms' charges, and gives any maximum of the density on a bond between two like atoms of a non-metal or metalloid to those atoms.", "Electrons between the atoms, as in an electride, count as an atom's unless the density has a maximum there.", "The values leave out spin–orbit coupling."], "structure": {"cell": {"a": 15.545, "b": 9.112, "c": 9.865, "beta": 128.89}, "sites": [["In", "4e", 0, 0.0099, 0.25], ["In", "8f", 0.0916, 0.3616, 0.0943], ["In", "8f", 0.1457, 0.2678, 0.8164], ["In", "8f", 0.1486, 0.2797, 0.4829], ["Ga", "4e", 0, 0.5043, 0.25], ["Bi", "8f", 0.1744, 0.0303, 0.1712]], "relaxed_in": "r²SCAN+rVV10", "starting_structure": "a calculated one from the Alexandria database"}, "values": {"mean_charges_e": {"In": 0.14, "Ga": -0.32, "Bi": -0.33}, "charges_of_unlike_sites_e": {"In1": 0.11, "In2": 0.21, "In3": 0.11, "In4": 0.11}, "mean_basin_volumes_Å3": {"In": 26.1, "Ga": 21.2, "Bi": 34.0}}, "ground_state": {"method": "r²SCAN+rVV10", "program": "our DFT code", "energy_above_hull_meV_per_atom": 44, "magnetic_order": "none"}, "run_times": {"this_property": ["Our DFT code, r²SCAN+rVV10 single point with Bader charges (20 atoms, 160 k-points): 48 s on 16 vCPUs (Intel Xeon)."]}}